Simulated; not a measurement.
{"material": "amorphous SiO₂/largely crystalline HfO₂ with an oxide layer of 75% U and 25% B", "family": "dipole layers between amorphous silica and largely crystalline hafnia", "design": {"dopant": "U", "codopant": "B", "share": 25}, "added_cations_1e14_per_cm2": {"B": 1.81, "U": 5.44}, "method": "Learned potentials made this structure. NEP89 quenched the two films, and PET-MAD relaxed them, and then, with every mass set to 25 u, melted the middle of the stack at 5000 K, held it at 3200 K for 4.5 ps, cooled it to 1400 K in 9 ps and then to 100 K, and relaxed it. r²SCAN at 500 eV (PAW, Γ point, dipole correction) then relaxed it for up to 12 steps, towards 0.12 eV/Å. Atoms tagged 0 stayed where the potentials put them, and those tagged 2 moved as one body. The undoped stacks' and crystalline oxides' values were calculated beforehand in the DFT code, with the same PAW files. A threshold shift is the vacuum step of a blank, which is the same stack with a layer of HfO₂, less this stack's.", "check_against_measurements": "This method missed its check: for six elements, differences between mean shifts were 0.32 V off, where 0.25 was allowed and predicting no change gives 0.44. That supports a large change's direction, and not its size. The other quantities are unchecked. No measured shift was compared for B. No measured shift was compared for U.", "limits": "There is no silicon channel, gate metal or fixed charge, and the layer was put at the interface by hand. The potentials have no explicit long-range electrostatics. PET-MAD's energies favour large dipoles more than r²SCAN's do, so it probably exaggerates differences between layers. The slab's free faces can set its gap. The melt's height is fixed by an assumed volume for each oxide, which the added thickness mostly repeats.", "note": "This is one small glass. Its step scatters from glass to glass by 0.6 to 1.2 V, depending on the layer, so only the mean of many is a prediction. A state's shares are as the DFT code divides it among the atoms, and another division would give other shares.", "zero_of_the_shifts": "The blank only adds HfO₂ to HfO₂, which should shift nothing, yet its vacuum step lies 0.26 ± 0.05 V from that of the stack with no layer, for an unknown cause. So the zero of these shifts is unsure by about that much, and those from the blank were mostly more negative than the measured ones.", "threshold_shift_of_all_cells_V": {"mean": -0.336, "standard_error": 0.064, "cells": 117, "mean_from_the_stack_with_no_layer": -0.076}, "r2SCAN": {"vacuum_step_hafnia_less_silica_eV": -0.161, "slab_gap_eV": 1.024, "highest_filled_state_shares": {"O": 0.94, "Si": 0.0, "Hf": 0.06, "U": 0.0, "B": 0.0}, "lowest_empty_state_shares": {"O": 0.08, "Si": 0.0, "Hf": 0.0, "U": 0.91, "B": 0.0}, "threshold_shift_V": -1.389, "largest_force_left_eV_per_angstrom": 0.125, "dopants": {"B": {"effective_coordination_number": 2.94, "oxygen_bond_angstrom": 1.371, "share_of_its_oxygens_on_Si": 0.0, "share_of_its_oxygens_on_Hf": 0.83}, "U": {"effective_coordination_number": 4.6, "oxygen_bond_angstrom": 2.017, "share_of_its_oxygens_on_Si": 0.25, "share_of_its_oxygens_on_Hf": 0.42}}, "Si_O_Si_bridges": 42, "oxygens_on_one_Si": 12, "O_O_bonds": 0}, "structure_from_the_learned_potentials": {"cell_angstrom": [10.5, 10.5, 30.0], "elements": "O O Si O O O O O O O Si O O O Si Si O O Si Si O O Si Si O O Si O Si Si O Si Si Si Si Si O Si Si O Si O Si O O O O O Si O O O O O O Si O O O O O O O Si O O Si O O O O O Hf O O Hf O O O O O Hf Hf Hf O Hf O O O O Hf O O O Hf O O Hf Hf O O O O O O O Hf O O O Hf Hf Hf O O O O O O O O Hf O O O Hf Hf Hf O Hf O Hf O O Hf O O O O Hf Hf Hf O O U B O O U O O U O O O O O O O U U O U O O O O B O O O O O", "tags": "01011101001011010000100101111100011100000000010100001111011111011111100021121221221111222221221111221121121221112112212122112112122221121122122111111111111111111111111111111", "positions_angstrom": [[8.918, 8.432, 8.307], [9.949, 1.581, 13.343], [9.775, 1.052, 7.073], [8.001, 10.085, 10.073], [9.917, 8.179, 10.635], [6.758, 4.649, 16.052], [4.837, 8.443, 7.905], [1.113, 6.03, 11.048], [6.283, 1.078, 8.521], [0.777, 1.049, 6.486], [5.067, 9.954, 12.253], [5.702, 6.305, 5.477], [1.084, 0.386, 10.994], [5.035, 6.661, 9.941], [7.134, 6.383, 6.349], [2.335, 9.78, 11.136], [3.78, 4.45, 5.222], [2.109, 9.531, 5.361], [1.842, 8.138, 6.202], [5.511, 2.351, 7.875], [8.466, 9.974, 16.284], [2.535, 3.349, 7.175], [4.111, 5.93, 5.872], [8.683, 3.3, 10.3], [6.579, 3.515, 7.652], [3.22, 9.631, 9.784], [0.475, 1.434, 9.847], [3.389, 5.013, 12.247], [0.45, 7.393, 11.604], [8.561, 8.575, 9.858], [4.159, 5.885, 7.496], [8.142, 3.76, 7.375], [2.794, 3.078, 8.745], [2.571, 0.863, 18.455], [2.07, 4.745, 11.326], [7.229, 4.647, 12.56], [8.94, 2.442, 6.774], [2.239, 0.499, 6.059], [9.228, 8.556, 6.716], [8.087, 7.658, 5.947], [5.133, 6.892, 8.34], [8.111, 5.044, 6.349], [3.501, 2.99, 5.911], [4.367, 2.756, 8.944], [4.866, 2.257, 6.401], [10.135, 2.609, 10.556], [2.849, 6.98, 5.554], [8.149, 4.551, 13.879], [3.508, 9.333, 8.234], [3.264, 0.193, 7.34], [6.653, 6.576, 7.891], [2.259, 8.384, 7.771], [7.406, 7.599, 10.39], [10.16, 7.005, 12.971], [6.026, 3.596, 12.796], [8.146, 4.135, 15.454], [0.204, 7.961, 6.259], [2.437, 4.245, 9.81], [7.569, 2.151, 10.433], [5.334, 8.395, 11.879], [3.443, 10.289, 12.204], [1.264, 3.624, 12.208], [8.663, 4.085, 8.885], [6.888, 0.758, 10.025], [5.739, 0.384, 11.096], [8.295, 4.414, 11.376], [6.052, 7.159, 11.136], [1.842, 1.85, 9.137], [0.258, 6.491, 19.658], [9.102, 10.183, 6.464], [2.8, 1.732, 5.128], [9.939, 0.973, 8.693], [10.282, 8.174, 24.445], [6.383, 2.5, 18.034], [8.696, 2.892, 20.643], [6.782, 2.926, 24.447], [4.011, 3.495, 18.83], [1.535, 4.219, 24.819], [3.282, 1.451, 23.058], [5.34, 2.854, 20.91], [10.28, 9.426, 22.861], [3.282, 2.925, 24.445], [7.828, 1.129, 17.397], [4.31, 3.945, 13.641], [10.109, 9.076, 14.834], [10.246, 4.396, 20.597], [8.532, 1.78, 24.872], [3.282, 6.702, 23.06], [6.783, 6.701, 23.059], [8.53, 9.469, 24.819], [8.532, 5.589, 23.347], [8.497, 5.38, 21.266], [10.283, 6.703, 23.056], [1.531, 1.778, 24.87], [3.088, 9.585, 20.722], [1.98, 7.845, 20.481], [1.723, 4.904, 17.175], [10.105, 1.021, 20.371], [3.282, 8.175, 24.446], [5.031, 1.779, 24.871], [8.418, 0.272, 21.283], [0.853, 2.786, 20.492], [10.281, 1.452, 23.059], [7.309, 7.758, 20.231], [6.766, 0.22, 19.04], [5.032, 7.029, 24.871], [5.446, 4.219, 17.463], [6.781, 9.424, 22.863], [10.281, 4.176, 22.865], [5.1, 0.135, 21.179], [7.108, 4.025, 20.76], [6.877, 9.572, 20.727], [6.783, 8.174, 24.446], [3.995, 4.856, 15.444], [9.423, 1.531, 18.423], [5.028, 4.22, 24.82], [8.528, 4.221, 24.821], [1.939, 0.596, 14.656], [6.782, 1.452, 23.059], [1.532, 1.863, 17.822], [8.534, 7.028, 24.872], [5.032, 0.338, 23.346], [4.482, 6.002, 17.873], [1.386, 0.153, 21.289], [3.282, 4.175, 22.861], [3.625, 4.014, 20.706], [5.176, 1.494, 19.39], [1.53, 0.339, 23.344], [4.896, 5.478, 21.038], [5.032, 5.589, 23.347], [5.031, 9.469, 24.82], [8.53, 0.34, 23.346], [6.781, 4.174, 22.863], [6.591, 4.97, 19.008], [5.779, 6.961, 19.302], [1.53, 9.47, 24.817], [6.445, 6.052, 12.249], [4.691, 8.451, 20.0], [3.282, 9.424, 22.862], [10.282, 2.925, 24.447], [0.522, 8.494, 18.508], [1.531, 5.589, 23.347], [1.53, 7.029, 24.871], [6.448, 7.923, 17.593], [0.252, 3.422, 17.086], [1.358, 6.651, 20.419], [2.266, 7.651, 17.491], [0.262, 9.83, 16.981], [4.152, 0.708, 15.384], [9.875, 4.218, 18.559], [7.883, 7.429, 14.917], [1.235, 1.883, 13.387], [3.988, 0.937, 17.647], [9.511, 4.942, 15.878], [3.685, 9.502, 15.656], [2.16, 9.835, 18.793], [3.266, 2.308, 13.376], [8.478, 2.637, 16.043], [5.011, 7.409, 15.352], [3.034, 6.384, 16.359], [9.985, 7.021, 15.04], [1.748, 5.433, 21.1], [6.465, 8.636, 15.731], [1.541, 6.644, 14.936], [0.97, 2.988, 15.388], [6.079, 0.125, 16.313], [1.694, 8.44, 11.732], [9.822, 9.663, 16.057], [3.22, 1.191, 19.938], [5.551, 10.216, 13.761], [9.975, 7.355, 16.946], [4.824, 2.478, 15.414], [9.985, 9.66, 19.594]]}, "structure_after_r2SCAN": {"cell_angstrom": [10.5, 10.5, 30.0], "elements": "O O Si O O O O O O O Si O O O Si Si O O Si Si O O Si Si O O Si O Si Si O Si Si Si Si Si O Si Si O Si O Si O O O O O Si O O O O O O Si O O O O O O O Si O O Si O O O O O Hf O O Hf O O O O O Hf Hf Hf O Hf O O O O Hf O O O Hf O O Hf Hf O O O O O O O Hf O O O Hf Hf Hf O O O O O O O O Hf O O O Hf Hf Hf O Hf O Hf O O Hf O O O O Hf Hf Hf O O U B O O U O O U O O O O O O O U U O U O O O O B O O O O O", "tags": "01011101001011010000100101111100011100000000010100001111011111011111100021121221221111222221221111221121121221112112212122112112122221121122122111111111111111111111111111111", "positions_angstrom": [[8.918, 8.432, 8.307], [10.17, 1.877, 13.568], [9.775, 1.052, 7.073], [7.996, 10.155, 10.064], [9.915, 8.319, 10.632], [6.873, 5.446, 15.904], [4.837, 8.443, 7.905], [1.032, 6.144, 10.957], [6.283, 1.078, 8.521], [0.777, 1.049, 6.486], [5.048, 10.115, 12.231], [5.702, 6.305, 5.477], [1.066, 0.429, 10.996], [5.014, 6.736, 9.944], [7.134, 6.383, 6.349], [2.353, 9.887, 11.127], [3.78, 4.45, 5.222], [2.109, 9.531, 5.361], [1.842, 8.138, 6.202], [5.511, 2.351, 7.875], [8.584, 10.757, 16.221], [2.535, 3.349, 7.175], [4.111, 5.93, 5.872], [8.657, 3.346, 10.315], [6.579, 3.515, 7.652], [3.239, 9.694, 9.778], [0.444, 1.468, 9.87], [3.358, 5.295, 12.113], [0.475, 7.533, 11.564], [8.551, 8.648, 9.849], [4.159, 5.885, 7.496], [8.142, 3.76, 7.375], [2.794, 3.078, 8.745], [2.77, 1.783, 18.341], [2.057, 4.904, 11.221], [7.249, 4.846, 12.528], [8.94, 2.442, 6.774], [2.239, 0.499, 6.059], [9.228, 8.556, 6.716], [8.087, 7.658, 5.947], [5.133, 6.892, 8.34], [8.111, 5.044, 6.349], [3.501, 2.99, 5.911], [4.367, 2.756, 8.944], [4.866, 2.257, 6.401], [10.091, 2.629, 10.59], [2.849, 6.98, 5.554], [8.259, 4.968, 13.758], [3.508, 9.333, 8.234], [3.264, 0.193, 7.34], [6.653, 6.576, 7.891], [2.259, 8.384, 7.771], [7.377, 7.698, 10.398], [10.245, 7.294, 12.99], [6.069, 3.81, 12.89], [8.255, 4.878, 15.359], [0.204, 7.961, 6.259], [2.436, 4.316, 9.741], [7.532, 2.213, 10.458], [5.274, 8.543, 11.872], [3.42, 10.453, 12.224], [1.285, 3.783, 12.126], [8.663, 4.085, 8.885], [6.881, 0.819, 10.02], [5.679, 0.479, 11.023], [8.243, 4.522, 11.313], [5.997, 7.309, 11.127], [1.815, 1.893, 9.165], [0.384, 7.47, 19.526], [9.102, 10.183, 6.464], [2.8, 1.732, 5.128], [9.939, 0.973, 8.693], [10.418, 9.21, 24.309], [6.597, 3.412, 17.995], [8.853, 3.882, 20.491], [6.917, 3.962, 24.311], [4.166, 4.391, 18.735], [1.67, 5.256, 24.683], [3.417, 2.487, 22.921], [5.47, 3.862, 20.835], [10.416, 10.462, 22.725], [3.418, 3.961, 24.309], [7.999, 1.962, 17.346], [4.382, 4.494, 13.62], [10.229, 9.83, 14.74], [10.384, 5.392, 20.452], [8.668, 2.817, 24.735], [3.417, 7.738, 22.923], [6.919, 7.737, 22.923], [8.666, 10.506, 24.683], [8.668, 6.625, 23.21], [8.627, 6.374, 21.108], [10.418, 7.74, 22.919], [1.666, 2.815, 24.733], [3.226, 10.559, 20.619], [2.082, 8.845, 20.345], [1.789, 5.74, 16.861], [10.272, 1.991, 20.276], [3.418, 9.211, 24.31], [5.167, 2.815, 24.735], [8.547, 1.264, 21.134], [1.019, 3.803, 20.337], [10.417, 2.488, 22.922], [7.41, 8.696, 20.046], [6.899, 1.111, 18.91], [5.168, 8.065, 24.735], [5.602, 5.068, 17.376], [6.917, 10.461, 22.726], [10.417, 5.212, 22.729], [5.27, 1.122, 21.049], [7.264, 5.003, 20.64], [7.03, 10.51, 20.617], [6.919, 9.21, 24.31], [4.02, 5.795, 15.155], [9.646, 2.49, 18.286], [5.163, 5.256, 24.684], [8.664, 5.257, 24.685], [2.354, 1.261, 15.107], [6.918, 2.488, 22.923], [1.776, 2.808, 17.684], [8.67, 8.065, 24.735], [5.167, 1.375, 23.21], [4.593, 6.874, 17.688], [1.529, 1.159, 21.149], [3.417, 5.211, 22.725], [3.751, 4.998, 20.596], [5.343, 2.452, 19.353], [1.666, 1.376, 23.208], [5.003, 6.503, 20.859], [5.167, 6.626, 23.211], [5.167, 10.505, 24.683], [8.666, 1.376, 23.21], [6.917, 5.21, 22.727], [6.706, 5.92, 18.878], [5.853, 7.898, 19.203], [1.666, 10.506, 24.681], [6.357, 6.2, 12.249], [4.814, 9.404, 19.918], [3.418, 10.46, 22.726], [10.418, 3.961, 24.311], [0.68, 9.447, 18.41], [1.667, 6.626, 23.211], [1.666, 8.065, 24.735], [6.468, 8.851, 17.422], [0.384, 4.225, 16.966], [1.488, 7.636, 20.287], [2.41, 8.451, 17.426], [0.388, 10.702, 16.839], [4.422, 1.456, 15.425], [10.068, 5.182, 18.383], [8.092, 8.164, 14.826], [1.416, 2.252, 13.546], [4.229, 1.791, 17.598], [9.594, 5.747, 15.738], [4.289, 10.126, 15.892], [2.326, 10.766, 18.644], [3.381, 2.755, 13.375], [8.641, 3.438, 16.01], [5.368, 8.042, 15.097], [3.194, 7.298, 16.187], [10.15, 7.775, 15.002], [1.896, 6.443, 20.96], [6.592, 9.394, 15.539], [1.764, 7.708, 14.798], [1.033, 3.662, 15.188], [6.352, 1.19, 16.012], [1.765, 8.511, 11.679], [9.924, 10.461, 15.952], [3.376, 2.129, 19.827], [5.669, 10.514, 13.659], [10.128, 8.205, 16.872], [4.779, 3.407, 15.473], [10.152, 10.64, 19.466]]}, "run_times": ["melt and quench of 2 cells with the learned potential PET-MAD, 64 runs (173 atoms): 2,401 to 6,276 s each on 4 vCPUs (AMD EPYC, Intel Xeon).", "r²SCAN relaxation, 126 runs (173 atoms): 574 to 7,458 s each on 16 vCPUs (AMD EPYC, Intel Xeon).", "HSE06 single point, 4 runs (173 atoms): 693 to 2,666 s each on 16 vCPUs (AMD EPYC, Intel Xeon)."]}